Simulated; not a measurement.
{"formula": "C26H39Cl2N2O4Y", "space_group": "C2", "property": "spin–orbit splittings at the band edges", "method": {"name": "r²SCAN with spin–orbit coupling", "program": "dft", "known_error": "In our tests on 11 semiconductors with no atom heavier than tellurium, r²SCAN's split-off energies were typically 5% under the measured ones (in Carrier and Wei, arXiv:cond-mat/0403409), while its gaps are usually too narrow, and its spin splittings have had only one test against measurement (Sakano et al., arXiv:1205.3005)."}, "notes": ["The bands, and so the gap, were made self-consistent with spin–orbit coupling, with no atom moved.", "Coordinates of k are in the reciprocal axes of the conventional cell.", "The remaining notes are on the crystal's structure and ground state.", "In a crystal of molecules, the gap in r²SCAN+rVV10 was typically 35 to 45% narrower than by G₀W₀ in our tests."], "values": {"r²SCAN_gap_without_the_coupling_eV": 3.04, "r²SCAN_gap_with_the_coupling_eV": 3.04, "valence_top_at": "zone-boundary point k = (0, 0, 0.5)", "conduction_bottom_at": "near k = (0.33, 0, 0.25)", "valence_spin_splitting_meV": 0, "valence_spin_splitting_coefficient_α_eV_Å": "under 0.05", "conduction_spin_splitting_meV": 0}, "structure": {"cell": {"a": 10.975, "b": 14.415, "c": 8.368, "beta": 94.7}, "sites": [["N", "4c", 0.1003, -0.0022, 0.7699], ["H", "2a", 0, 0.6294, 0], ["H", "4c", 0.0168, 0.1875, 0.365], ["H", "4c", 0.033, 0.5208, 0.181], ["H", "4c", 0.0685, 0.2826, 0.2561], ["H", "4c", 0.0586, 0.6521, 0.3795], ["H", "4c", 0.069, 0.3765, 0.6197], ["H", "4c", 0.0956, 0.7141, 0.786], ["H", "4c", 0.0943, 0.3261, 0.9887], ["H", "4c", 0.1039, 0.9493, 0.4286], ["H", "4c", 0.1131, 0.4366, 0.2995], ["H", "4c", 0.119, 0.0897, 0.5764], ["H", "4c", 0.1204, 0.5706, 0.5211], ["H", "4c", 0.1468, 0.2809, 0.5444], ["H", "4c", 0.1629, 0.467, 0.1097], ["H", "4c", 0.2016, 0.6725, 0.4869], ["H", "4c", 0.2122, 0.2409, 0.0206], ["H", "4c", 0.2377, 0.3889, 0.8153], ["H", "4c", 0.2232, 0.6207, 0.2022], ["H", "4c", 0.2093, 0.7777, 0.2339], ["H", "4c", 0.2376, 0.4369, 0.5174], ["Y", "2a", 0, 0.067, 0], ["C", "2a", 0, 0.7044, 0], ["C", "2a", 0, 0.8999, 0], ["C", "4c", 0.013, 0.2445, 0.7142], ["C", "4c", 0.0509, 0.8492, 0.88], ["C", "4c", 0.0526, 0.7522, 0.8782], ["C", "4c", 0.1006, 0.9081, 0.7598], ["C", "4c", 0.1094, 0.3091, 0.6511], ["C", "4c", 0.1244, 0.4941, 0.2166], ["C", "4c", 0.1431, 0.6192, 0.4278], ["C", "4c", 0.1501, 0.2748, 0.9309], ["C", "4c", 0.1691, 0.0331, 0.6391], ["C", "4c", 0.1741, 0.9485, 0.5287], ["C", "4c", 0.2097, 0.3173, 0.791], ["C", "4c", 0.2053, 0.5702, 0.2953], ["O", "4c", 0.0701, 0.2039, 0.8587], ["O", "4c", 0.1487, 0.8706, 0.6326], ["Cl", "4c", 0.2065, 0.0778, 0.1786]], "relaxed_in": "r²SCAN+rVV10", "starting_structure": "a measured one from the Crystallography Open Database"}, "ground_state": {"method": "r²SCAN+rVV10", "program": "dft", "energy_above_hull_meV_per_atom": 178, "magnetic_order": "none"}, "notes_on_the_results": {"notes": ["Without the coupling, neither edge is a threefold level that lies clear of the other bands, so no split-off energy is given.", "Spins at the valence edge: the band's two branches lie within 1 meV of each other. Near the zone-boundary point k = (0, 0, 0.5) they have no splitting that is linear in k, or one with a coefficient under 0.05 eV Å. The fit gives about 0.009, which is too small to be resolved here.", "Spins at the conduction edge: the band's two branches lie within 1 meV of each other. The edge is a valley away from the k-points at which time reversal makes them meet, so it has no linear coefficient.", "The remaining notes are on the crystal's structure and ground state.", "Its volume ends 5% smaller than in the measured structure from which it began. The calculation leaves out thermal and zero-point expansion."]}, "run_times": {"this_property": ["r²SCAN single point, 2 runs (74 atoms): 17 s (16 k-points) and 27 s (64 k-points) on 16 vCPUs (Intel Xeon).", "r²SCAN single point with band energies, 2 runs (74 atoms, 16 k-points): 47 s (bands at 41 k-points) and 56 s (bands at 45 k-points) on 16 vCPUs (Intel Xeon).", "r²SCAN+SOC single point with band energies (74 atoms, 16 k-points, with a search for the band edges over many further k-points): 3.6 min on 16 vCPUs (Intel Xeon).", "Together these used 97 vCPU-minutes."]}}